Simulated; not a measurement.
{"formula": "Mg2TiO2(BO3)", "space_group": "Pbam", "property": "surface energy and band edges", "of": {"face": "(0 1 0)", "terminations": ["O, with 2 Mg at 0.54 Å beneath it as cut", "O, with Ti at 0.46 Å beneath it as cut"]}, "method": {"name": "r²SCAN+U (U = 1.4 eV on Ti) on a slab", "program": "dft"}, "notes": ["The cut breaks 14.1 Mg–O (2.03 to 2.12 Å), 3.5 B–O (1.39 Å) and 3.5 Ti–O (2.15 Å) bonds per nm², for the two new faces together.", "The slab's two sides differ, so its energy and stress are their means, and any pair of numbers is in the order of the terminations.", "With a U, the d or f electrons at a face may have several states, and no other was sought.", "The slab is bare and stoichiometric. A learned potential (PET-OMat) chose its cut.", "The remaining notes are on the crystal's structure and ground state.", "r²SCAN+U can choose the wrong magnetic order, or give one to a crystal that really has none.", "A U can give moments to a compound with one d electron that really has none, as it does the metal SrVO₃, and VO₂, whose ions really pair."], "caution": "Some of these results are doubtful; see the notes after them.", "values": {"mean_surface_energy_J_per_m2": null, "ionisation_energy_eV": null, "electron_affinity_eV": null}, "structure": {"cell": {"a": 9.278, "b": 12.378, "c": 3.057}, "sites": [["Mg", "2a", 0, 0, 0], ["Mg", "2d", 0, 0.5, 0.5], ["Mg", "4g", 0.0058, 0.2816, 0], ["Ti", "4h", 0.2407, 0.1153, 0.5], ["B", "4h", 0.223, 0.8605, 0.5], ["O", "4g", 0.1098, 0.1422, 0], ["O", "4g", 0.1142, 0.5784, 0], ["O", "4h", 0.1287, 0.3582, 0.5], ["O", "4h", 0.1463, 0.9568, 0.5], ["O", "4h", 0.1459, 0.7644, 0.5]], "relaxed_in": "r²SCAN+U (U = 1.4 eV on Ti)", "starting_structure": "a calculated one from the Materials Project", "slab": {"atoms": 144, "thickness_A": 24.8, "surface_cell": {"a": 6.11, "b": 9.28, "gamma": 90.0}}}, "ground_state": {"method": "r²SCAN+U", "program": "dft", "energy_above_hull_meV_per_atom": 0, "magnetic_order": "antiferromagnetic"}, "notes_on_the_results": {"notes": ["As cut, the slab has an electric field inside, from a polar cut or from charge that passes between its sides, and it wasn't relaxed. Another termination of this face needn't have one. Such a field tilts a slab's levels, and makes its energy depend on its thickness. So its figures are unreliable, and none is given as a value."], "on_the_method": {"known_error": "None applies, since it gives no value."}}, "run_times": {"this_property": ["The learned potential PET-OMat, first guess at the structure, which DFT may not use (72 atoms): 11 s on 4 vCPUs (Intel Xeon).", "The learned potential PET-OMat, screening and relaxations of candidate slabs, 7 runs: from 10 s (at most 96 atoms) to 15 min (at most 200 atoms, 4 faces) on 16 vCPUs (AMD EPYC), summing to 42 min.", "r²SCAN+U single point, 2 runs (144 atoms, spin-polarised, cell with vacuum): 22 min (12 k-points) and 40 min (54 k-points) on 32 vCPUs (Intel Xeon).", "r²SCAN+U single point, 10 runs (spin-polarised): from 14 s (72 atoms, 20 k-points) to 1.9 h (216 atoms, 15 k-points, cell with vacuum) on 16 vCPUs, summing to 2.7 h.", "r²SCAN+U single point, out of memory (216 atoms, 27 k-points, spin-polarised, cell with vacuum): 2.0 min on 32 vCPUs (Intel Xeon).", "r²SCAN+U relaxation in a fixed cell, 6 runs (spin-polarised): from 2.2 min (72 atoms, 24 k-points, 9 steps) to 24 min (144 atoms, 6 k-points, cell with vacuum, 13 steps) on 16 vCPUs, summing to 63 min.", "r²SCAN+U single point with band energies (216 atoms, 15 k-points, bands at 17 k-points, spin-polarised, cell with vacuum): 3.2 h on 32 vCPUs (Intel Xeon).", "r²SCAN+U single point with band energies (72 atoms, 18 k-points, bands at 1 k-point, spin-polarised): 17 s on 16 vCPUs (AMD EPYC).", "HSE06 single point with band energies (72 atoms, 12 k-points, bands at 1 k-point, spin-polarised): 77 s on 32 vCPUs (Intel Xeon).", "HSE06 single point, with its SCF unconverged (144 atoms, 6 k-points, spin-polarised, cell with vacuum): 1.7 h on 32 vCPUs (Intel Xeon).", "HSE06 single point (144 atoms, 6 k-points, spin-polarised, cell with vacuum): 8.4 h on 32 vCPUs (Intel Xeon).", "Together these used 528 vCPU-hours.", "These runs were for 4 cuts of its faces together."]}}